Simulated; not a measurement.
{"material": "TiIr₃ on GaN(000-1)", "family": "contacts to nitride semiconductors", "design": {"semiconductor": "GaN", "face": "(000-1)", "contact": "TiIr3"}, "name": "TiIr₃ on GaN(000-1)", "semiconductor": "GaN", "semiconductor_face": "(000-1)", "contact": "TiIr3", "contact_structure": "relaxed from COD 1523588", "contact_space_group": "Pm-3m", "spin": "none, so any magnetic order is left out", "terminating_element": null, "segregated_element": null, "method": "Periodic cells of alternating semiconductor and contact, each with two interfaces and its own orientation of the contact, which takes the strain. The learned potential PET-MAD chose each cell's endings and arrangement. Our DFT code then relaxed all but the semiconductor's middle in r²SCAN (PAW, 480 eV). A barrier joins r²SCAN's Fermi level to the bulk's HSE06 band edges through the electrostatic potential in that middle, with spin–orbit coupling in the valence edge. It is the named face's, and the interface energy is the mean of that face's and the opposite one's. The interface energy is against the bulk semiconductor and the strained contact, whose strain energy is the learned potential's, at the chemical potentials given, which are in the middle of any range that is left free, and against the pure element for any added atoms. That with no reservoir has each cell at the potentials that favour it least, of those that the two crystals allow. A relaxation has settled once its forces are under 0.12 eV/Å and the next step promises under 0.03 eV, or once they are under 0.35 eV/Å and two steps have gained under 0.03 eV.", "check_against_measurements": {"summary": "This method failed its comparison with measurements on such contacts. Against published electron barriers of 13 contacts on GaN and AlN, it was 1.16 eV off (root mean square), though studies of n-type and p-type layers differ by more than that among themselves. Within one study, the difference between two contacts was 1.00 eV off, which is worse than the 0.42 eV of predicting none. AlGaN₂, BN, most compounds and interface energies are unchecked. That comparison came before the search was made to favour stoichiometric faces, and a rerun of most of its cases was still worse than predicting none. The calculated gaps of GaN and AlN are 3.15 and 5.61 eV, against a measured 3.43 (Liu et al., MRS Proceedings) and 6.02 (Physical Review B 82, 075208, 2010). So these values are this method's, and aren't known to be a real contact's.", "properties": {}}, "notes": ["with one cell, the barrier is that of the arrangement found, and another search could give a different one", "on this polar face the barrier is rough, as the potential's slope in the semiconductor's middle is followed in a straight line to the face", "every interface is clean and at 0 K; the search lets the outer 3 to 4 Å of each crystal mix, which for a reactive metal can take up most or all of the contact, as that may be only 11 Å thick", "the search is short and can miss the lowest arrangement, and the barriers have no image lowering or band bending", "the k-mesh is shifted to leave out the zone's centre, so states at a band's very edge aren't sampled; a negative barrier means that the Fermi level lies in the band, and its size is rough", "VASP supplied the band edges' small steps from the k-mesh to the true extrema, and the spin–orbit shift", "in choosing the cells, any more or less N than a stoichiometric face has was priced at whichever end of the semiconductor's range of chemical potentials favours it least", "the search could add or remove outer atoms, so the element that meets the contact needn't be the one that usually ends this face"], "electron_barrier_eV": 2.27, "hole_barrier_eV": 0.88, "hse06_band_gap_eV": 3.15, "interface_energy_J_per_m2": 1.68, "interface_energy_with_no_reservoir_J_per_m2": 2.08, "values_are": "means over the cells", "cells_without_a_result": 0, "barrier_standard_error_eV": 0.27, "barrier_standard_error_is": "from the 0.27 eV by which such a contact's cells usually scatter", "chemical_potentials_against_the_elements_eV": {"Ga": -0.65, "N": -0.65, "Ti": -1.57, "Ir": -0.52}, "cells": [{"contact_face": "(111)", "contact_strains_percent": [1.4, 1.4], "area_angstrom2": 26.4, "formula": "Ga26Ir18N24Ti6", "electron_barrier_eV": 2.27, "hole_barrier_eV": 0.88, "interface_energy_J_per_m2": 1.68, "rough_electron_barrier_at_the_opposite_face_eV": 1.59, "k_mesh": [6, 6, 1], "largest_force_eV_per_angstrom": 0.065, "relaxation_settled": true, "thickest_mixed_layer_angstrom": 0.0, "contact_atoms": 24, "contact_atoms_over_3.6_angstrom_from_the_semiconductors": 17, "structure_from_the_learned_potential": {"lattice_angstrom": [[4.783, 2.761, 0.0], [-4.783, 2.761, 0.0], [1.598, -0.885, 36.042]], "species": ["Ti", "Ir", "Ir", "Ir", "Ir", "Ir", "Ir", "Ti", "N", "Ga", "Ga", "Ga", "N", "N", "Ga", "Ga", "Ga", "N", "N", "N", "Ga", "Ga", "Ga", "N", "N", "N", "Ga", "Ga", "Ga", "N", "N", "N", "Ga", "Ga", "Ga", "N", "N", "N", "Ga", "Ga", "Ga", "N", "N", "N", "Ga", "Ga", "Ga", "N", "N", "N", "Ga", "Ga", "Ga", "N", "N", "N", "Ga", "Ga", "Ir", "Ir", "Ir", "Ti", "Ir", "Ir", "Ir", "Ti", "Ti", "Ir", "Ir", "Ir", "Ti", "Ir", "Ir", "Ir"], "cartesian_positions_angstrom": [[1.579, 0.89, -15.333], [1.587, 3.636, -15.337], [-0.816, 2.282, -15.336], [3.991, 2.282, -15.338], [0.837, 2.258, -13.165], [-4.002, 2.322, -13.165], [-1.641, 3.626, -13.168], [3.181, 3.663, -13.229], [3.188, 3.678, -10.155], [-1.604, 2.8, -10.731], [1.564, 2.728, -10.733], [-4.739, 2.749, -10.734], [0.0, 3.679, -10.031], [-3.188, 3.679, -9.99], [-0.0, 3.678, -8.091], [1.595, 0.918, -8.068], [-1.594, 0.916, -8.135], [1.602, 2.767, -7.461], [-1.591, 2.745, -7.462], [-0.012, 5.521, -7.462], [-1.592, 2.754, -5.508], [-0.005, 0.0, -5.508], [1.598, 2.765, -5.508], [-3.188, 3.68, -4.876], [3.188, 3.68, -4.866], [-0.001, 3.68, -4.873], [-3.188, 3.682, -2.917], [3.188, 3.682, -2.917], [0.0, 3.682, -2.917], [-1.594, 2.761, -2.277], [0.0, 0.0, -2.277], [1.594, 2.761, -2.277], [-1.594, 2.761, -0.32], [0.0, 0.0, -0.32], [1.594, 2.761, -0.32], [-3.188, 3.682, 0.32], [3.188, 3.682, 0.32], [0.0, 3.682, 0.32], [-3.188, 3.682, 2.277], [3.188, 3.682, 2.277], [0.0, 3.682, 2.277], [-1.594, 2.761, 2.917], [0.0, 0.0, 2.917], [1.594, 2.761, 2.917], [-1.593, 2.764, 4.874], [0.001, 0.003, 4.872], [1.595, 2.764, 4.874], [-3.189, 3.68, 5.504], [3.193, 3.685, 5.503], [-0.003, 3.687, 5.503], [0.058, 3.651, 7.464], [3.131, 3.652, 7.464], [1.595, 0.989, 7.466], [1.594, 2.764, 8.125], [-1.594, 2.764, 8.055], [-0.0, 5.525, 8.068], [-1.593, 2.761, 9.934], [-0.001, 0.006, 9.947], [-0.797, 1.39, 11.837], [-0.796, 4.142, 11.84], [-3.184, 2.764, 11.839], [1.595, 2.768, 11.875], [3.175, 2.766, 14.039], [0.803, 4.133, 14.041], [0.805, 1.396, 14.039], [-1.6, 2.77, 14.082], [-0.006, 0.006, 16.297], [-0.001, 2.768, 16.267], [2.387, 1.386, 16.267], [-2.39, 1.386, 16.268], [1.588, 2.772, 18.45], [-3.192, 2.781, 18.482], [-0.81, 1.38, 18.483], [-0.788, 4.143, 18.483]]}, "structure_relaxed_in_r2scan": {"lattice_angstrom": [[4.783, 2.761, 0.0], [-4.783, 2.761, 0.0], [1.607, -0.902, 36.013]], "species": ["Ti", "Ir", "Ir", "Ir", "Ir", "Ir", "Ir", "Ti", "N", "Ga", "Ga", "Ga", "N", "N", "Ga", "Ga", "Ga", "N", "N", "N", "Ga", "Ga", "Ga", "N", "N", "N", "Ga", "Ga", "Ga", "N", "N", "N", "Ga", "Ga", "Ga", "N", "N", "N", "Ga", "Ga", "Ga", "N", "N", "N", "Ga", "Ga", "Ga", "N", "N", "N", "Ga", "Ga", "Ga", "N", "N", "N", "Ga", "Ga", "Ir", "Ir", "Ir", "Ti", "Ir", "Ir", "Ir", "Ti", "Ti", "Ir", "Ir", "Ir", "Ti", "Ir", "Ir", "Ir"], "cartesian_positions_angstrom": [[1.583, 0.908, -15.329], [1.588, 3.663, -15.324], [-0.812, 2.285, -15.325], [3.985, 2.298, -15.325], [0.842, 2.277, -13.158], [-4.004, 2.342, -13.156], [-1.634, 3.632, -13.158], [3.187, 3.671, -13.218], [3.189, 3.672, -10.148], [-1.608, 2.792, -10.733], [1.567, 2.719, -10.736], [-4.741, 2.743, -10.732], [0.0, 3.672, -10.039], [-3.188, 3.673, -9.991], [0.0, 3.676, -8.089], [1.594, 0.915, -8.068], [-1.594, 0.915, -8.134], [1.603, 2.766, -7.465], [-1.59, 2.743, -7.465], [-0.014, 5.52, -7.465], [-1.592, 2.753, -5.506], [-0.006, -0.002, -5.506], [1.598, 2.764, -5.506], [-3.188, 3.679, -4.88], [3.188, 3.679, -4.868], [0.0, 3.679, -4.876], [-3.188, 3.682, -2.917], [3.188, 3.682, -2.917], [0.0, 3.682, -2.917], [-1.594, 2.761, -2.277], [0.0, 0.0, -2.277], [1.594, 2.761, -2.277], [-1.594, 2.761, -0.32], [0.0, 0.0, -0.32], [1.594, 2.761, -0.32], [-3.188, 3.682, 0.32], [3.188, 3.682, 0.32], [0.0, 3.682, 0.32], [-3.188, 3.682, 2.277], [3.188, 3.682, 2.277], [0.0, 3.682, 2.277], [-1.594, 2.761, 2.917], [0.0, 0.0, 2.917], [1.594, 2.761, 2.917], [-1.594, 2.763, 4.872], [0.0, 0.002, 4.871], [1.595, 2.763, 4.874], [-3.188, 3.678, 5.503], [3.194, 3.686, 5.504], [-0.004, 3.687, 5.503], [0.058, 3.65, 7.46], [3.13, 3.652, 7.463], [1.595, 0.991, 7.46], [1.594, 2.764, 8.11], [-1.594, 2.765, 8.073], [0.001, 5.526, 8.079], [-1.592, 2.77, 9.94], [0.014, 0.004, 9.946], [-0.804, 1.387, 11.854], [-0.803, 4.146, 11.856], [-3.182, 2.764, 11.86], [1.581, 2.766, 11.914], [3.157, 2.763, 14.046], [0.806, 4.132, 14.042], [0.802, 1.399, 14.041], [-1.596, 2.767, 14.095], [-0.006, 0.006, 16.285], [-0.008, 2.769, 16.256], [2.388, 1.385, 16.259], [-2.392, 1.395, 16.255], [1.598, 2.768, 18.458], [-3.182, 2.774, 18.482], [-0.806, 1.387, 18.48], [-0.792, 4.141, 18.48]]}}], "notes_on_the_results": {"notes": ["the search could add or remove atoms at the chemical potentials given, as if from a reservoir, and the interface energy includes what that gained; had the two crystals been their only source, with pure elements left over, the same cells would give 2.08 J/m², or less if those elements reacted in turn"]}, "run_times": ["structure search with the learned potential PET-MAD, 2 runs (74 to 129 atoms): 486 to 847 s each on 16 vCPUs (AMD EPYC).", "r²SCAN relaxation in our DFT code (74 atoms): 70 s on 16 vCPUs (AMD EPYC).", "r²SCAN single point in our DFT code (74 atoms): 153 s on 16 vCPUs (AMD EPYC)."]}